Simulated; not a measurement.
{"material": "amorphous SiO₂/largely crystalline HfO₂ with an oxide layer of 75% Sr and 25% Eu", "family": "dipole layers between amorphous silica and largely crystalline hafnia", "design": {"dopant": "Eu", "codopant": "Sr", "share": 75}, "added_cations_1e14_per_cm2": {"Eu": 1.81, "Sr": 5.44}, "method": "Learned potentials made this structure. NEP89 quenched the two films, and PET-MAD relaxed them, and then, with every mass set to 25 u, melted the middle of the stack at 5000 K, held it at 3200 K for 4.5 ps, cooled it to 1400 K in 9 ps and then to 100 K, and relaxed it. r²SCAN in VASP at 420 eV (PAW, Γ point, dipole correction) then relaxed it for up to 12 steps, towards 0.12 eV/Å. Atoms tagged 0 stayed where the potentials put them, and those tagged 2 moved as one body. A threshold shift is the vacuum step of a blank, which is the same stack with a layer of HfO₂, less this stack's. The learned potential is poor for open 4f shells, so it melted Y in place of Eu, and only the DFT relaxation tells the two apart. There Eu is trivalent, with its 4f electrons held in the core, so their levels are left out of the gap. Our DFT code has no PAW file of Eu, Gd or Yb with 4f in the core, so VASP calculated these cells. The undoped ones are our DFT code's.", "check_against_measurements": "This method missed its check: for six elements, differences between mean shifts were 0.32 V off, where 0.25 was allowed and predicting no change gives 0.44. That supports a large change's direction, and not its size. The other quantities are unchecked. No measured shift was compared for Eu. Measured with Sr alone, in other stacks: the most negative of five caps of unknown dose (Kirsch et al., Applied Physics Letters, 2008), whose shifts were 0.25 to 0.6 V in size (Sivasubramani et al., VLSI Symposium 2007).", "limits": "There is no silicon channel, gate metal or fixed charge, and the layer was put at the interface by hand. The potentials have no explicit long-range electrostatics. PET-MAD's energies favour large dipoles more than r²SCAN's do, so it probably exaggerates differences between layers. The slab's free faces can set its gap. The melt's height is fixed by an assumed volume for each oxide, which the added thickness mostly repeats.", "note": "This is one small glass. Its step scatters from glass to glass by 0.6 to 1.2 V, depending on the layer, so only the mean of many is a prediction. A state's shares are of its weight inside VASP's PAW spheres, and another division would give other shares.", "zero_of_the_shifts": "The blank only adds HfO₂ to HfO₂, which should shift nothing, yet its vacuum step lies 0.26 ± 0.05 V from that of the stack with no layer, for an unknown cause. So the zero of these shifts is unsure by about that much, and those from the blank were mostly more negative than the measured ones.", "threshold_shift_of_all_cells_V": {"mean": -1.008, "standard_error": 0.083, "cells": 128, "mean_from_the_stack_with_no_layer": -0.743}, "r2SCAN": {"vacuum_step_hafnia_less_silica_eV": -0.929, "slab_gap_eV": 4.504, "highest_filled_state_shares": {"O": 0.94, "Si": 0.0, "Hf": 0.05, "Eu": 0.0, "Sr": 0.01}, "lowest_empty_state_shares": {"O": 0.17, "Si": 0.0, "Hf": 0.83, "Eu": 0.0, "Sr": 0.0}, "threshold_shift_V": -0.173, "largest_force_left_eV_per_angstrom": 0.089, "dopants": {"Eu": {"effective_coordination_number": 4.95, "oxygen_bond_angstrom": 2.303, "share_of_its_oxygens_on_Si": 0.5, "share_of_its_oxygens_on_Hf": 0.75}, "Sr": {"effective_coordination_number": 5.44, "oxygen_bond_angstrom": 2.558, "share_of_its_oxygens_on_Si": 0.48, "share_of_its_oxygens_on_Hf": 0.56}}, "Si_O_Si_bridges": 42, "oxygens_on_one_Si": 12, "O_O_bonds": 0}, "structure_from_the_learned_potentials": {"cell_angstrom": [10.5, 10.5, 29.0], "elements": "O Si O Si O O Si Si O Si O Si O O O O Si O O O O Si Si O O O Si O O O O O Si O O O O Si O O O O Si O O Si Si Si O O O Si O O Si O O O O O O Si Si O O O O O Si Si Si Si O O O O O Hf O Hf O Hf O O O O Hf O O O Hf O O O Hf Hf O O O O O Hf O O O Hf O O O O O Hf Hf Hf Hf Hf Hf O O Hf O O O O Hf Hf O Hf O O Hf O Hf O O O O Hf Hf Hf O O O O Eu Sr O O Sr Sr O Sr O O O Sr O Eu O Sr O", "tags": "11000111100000111010100001100110101010001001010000001100100111111111110012121112111122121221121111122122122212211212212221221212222211112212121111111111111111111", "positions_angstrom": [[1.004, 2.193, 14.745], [6.712, 2.53, 11.134], [5.775, 4.204, 5.496], [0.482, 7.724, 6.139], [7.397, 4.171, 7.506], [2.858, 3.478, 9.865], [5.464, 0.012, 10.768], [3.617, 8.858, 15.526], [6.416, 3.728, 12.167], [7.151, 4.893, 6.059], [1.87, 5.605, 8.375], [2.647, 4.184, 8.385], [4.549, 8.046, 6.397], [10.038, 4.964, 7.371], [7.026, 2.84, 9.59], [2.962, 7.393, 15.384], [5.906, 7.0, 9.839], [0.224, 9.252, 5.595], [7.378, 7.77, 9.815], [6.677, 8.81, 7.51], [5.412, 1.59, 11.135], [1.114, 0.074, 6.048], [10.056, 5.0, 5.74], [2.691, 8.866, 8.3], [0.391, 0.531, 7.416], [1.443, 4.741, 11.563], [2.756, 3.8, 11.452], [0.072, 7.45, 7.715], [1.223, 1.496, 5.266], [10.193, 5.83, 9.871], [10.4, 1.18, 12.319], [8.544, 4.627, 5.235], [3.239, 8.788, 9.879], [0.797, 4.043, 5.259], [2.662, 2.592, 12.585], [3.434, 2.932, 5.55], [6.673, 10.225, 9.697], [5.918, 7.465, 7.028], [4.088, 4.281, 7.65], [10.306, 6.548, 5.257], [0.206, 6.418, 15.507], [8.363, 1.619, 7.601], [0.286, 5.98, 8.395], [9.773, 3.455, 10.958], [2.669, 10.062, 6.101], [5.726, 9.707, 13.802], [9.507, 0.617, 8.223], [7.537, 9.067, 8.856], [5.611, 6.534, 8.32], [2.092, 7.518, 6.087], [8.942, 9.605, 8.328], [4.738, 3.371, 6.453], [8.014, 1.749, 11.738], [9.803, 1.132, 9.729], [7.131, 2.637, 7.99], [1.788, 3.089, 7.513], [4.591, 7.88, 10.148], [5.706, 2.26, 7.223], [6.842, 6.506, 6.091], [6.609, 8.439, 14.245], [3.936, 10.26, 10.256], [9.571, 1.85, 11.151], [5.514, 5.088, 12.246], [6.112, 5.92, 10.986], [3.955, 4.784, 11.88], [2.376, 9.753, 16.096], [5.832, 9.792, 12.177], [2.141, 8.468, 10.977], [2.428, 2.869, 14.266], [10.334, 4.948, 11.236], [1.808, 2.898, 5.875], [3.081, 8.616, 6.735], [9.47, 1.005, 16.526], [1.981, 8.996, 23.761], [1.157, 7.345, 17.798], [5.481, 8.994, 23.757], [5.011, 8.89, 16.354], [0.34, 6.394, 19.606], [1.84, 7.768, 20.25], [3.732, 2.597, 23.323], [2.076, 5.26, 20.004], [3.447, 1.6, 19.502], [3.668, 8.269, 18.402], [4.342, 5.536, 17.882], [3.734, 4.066, 21.932], [7.234, 4.065, 21.941], [5.972, 4.272, 18.37], [1.99, 6.553, 23.705], [7.239, 8.624, 18.155], [0.231, 4.069, 21.944], [7.231, 2.592, 23.328], [0.642, 8.708, 13.956], [5.575, 7.84, 19.84], [8.981, 6.552, 23.712], [3.868, 6.573, 19.624], [1.923, 9.032, 18.844], [2.182, 0.107, 20.079], [3.978, 0.626, 17.787], [9.022, 5.447, 20.221], [1.985, 3.745, 23.753], [7.235, 1.34, 21.741], [5.418, 9.357, 18.424], [3.74, 6.594, 21.747], [0.224, 1.343, 21.746], [9.272, 8.451, 16.304], [5.484, 5.184, 22.229], [0.229, 9.315, 21.947], [7.234, 6.593, 21.75], [3.465, 1.98, 15.227], [3.73, 9.314, 21.94], [8.979, 3.744, 23.761], [9.188, 6.401, 16.934], [0.764, 8.322, 15.886], [3.733, 7.846, 23.334], [8.858, 9.981, 17.733], [0.231, 7.848, 23.341], [8.981, 5.184, 22.237], [1.939, 2.422, 18.436], [5.483, 1.3, 23.693], [7.232, 7.845, 23.337], [3.73, 1.34, 21.741], [8.71, 0.386, 19.614], [7.234, 9.312, 21.943], [5.483, 6.55, 23.707], [5.203, 1.434, 16.249], [0.23, 2.596, 23.331], [7.678, 3.174, 18.958], [5.482, 10.428, 22.224], [0.234, 6.595, 21.755], [8.979, 8.996, 23.765], [1.98, 10.432, 22.23], [5.479, 3.742, 23.754], [7.444, 6.972, 19.63], [9.297, 7.642, 18.947], [7.935, 6.054, 15.446], [7.275, 5.864, 17.963], [1.98, 1.304, 23.698], [8.98, 10.432, 22.231], [6.969, 1.475, 19.584], [1.984, 5.185, 22.231], [5.14, 2.687, 19.395], [8.978, 1.302, 23.704], [0.437, 9.907, 17.775], [5.569, 5.348, 20.13], [5.954, 6.723, 15.52], [8.844, 7.496, 13.663], [2.48, 4.429, 14.537], [5.556, 5.803, 13.653], [1.868, 6.508, 13.256], [9.077, 1.852, 14.315], [9.82, 5.75, 12.484], [1.87, 10.323, 12.51], [10.338, 5.067, 17.988], [5.387, 0.129, 20.067], [6.121, 0.593, 14.611], [10.124, 3.054, 19.505], [4.074, 9.468, 14.052], [1.346, 1.188, 16.688], [6.666, 0.596, 17.689], [2.098, 5.179, 16.815], [5.781, 3.227, 16.608]]}, "structure_after_r2SCAN": {"cell_angstrom": [10.5, 10.5, 29.0], "elements": "O Si O Si O O Si Si O Si O Si O O O O Si O O O O Si Si O O O Si O O O O O Si O O O O Si O O O O Si O O Si Si Si O O O Si O O Si O O O O O O Si Si O O O O O Si Si Si Si O O O O O Hf O Hf O Hf O O O O Hf O O O Hf O O O Hf Hf O O O O O Hf O O O Hf O O O O O Hf Hf Hf Hf Hf Hf O O Hf O O O O Hf Hf O Hf O O Hf O Hf O O O O Hf Hf Hf O O O O Eu Sr O O Sr Sr O Sr O O O Sr O Eu O Sr O", "tags": "11000111100000111010100001100110101010001001010000001100100111111111110012121112111122121221121111122122122212211212212221221212222211112212121111111111111111111", "positions_angstrom": [[0.972, 2.602, 14.642], [6.698, 2.56, 11.119], [5.775, 4.204, 5.496], [0.482, 7.724, 6.139], [7.397, 4.171, 7.506], [2.839, 3.458, 9.83], [5.484, 0.061, 10.681], [3.636, 9.055, 15.291], [6.39, 3.734, 12.178], [7.151, 4.893, 6.059], [1.87, 5.605, 8.375], [2.647, 4.184, 8.385], [4.549, 8.046, 6.397], [10.038, 4.964, 7.371], [7.027, 2.879, 9.58], [2.998, 7.586, 15.165], [5.916, 6.996, 9.84], [0.224, 9.252, 5.595], [7.372, 7.796, 9.831], [6.677, 8.81, 7.51], [5.387, 1.631, 11.062], [1.114, 0.074, 6.048], [10.056, 5.0, 5.74], [2.691, 8.866, 8.3], [0.391, 0.531, 7.416], [1.443, 4.825, 11.47], [2.754, 3.884, 11.383], [0.072, 7.45, 7.715], [1.223, 1.496, 5.266], [10.157, 5.864, 9.849], [10.398, 1.273, 12.322], [8.544, 4.627, 5.235], [3.255, 8.778, 9.866], [0.797, 4.043, 5.259], [2.659, 2.673, 12.488], [3.434, 2.932, 5.55], [6.675, 10.282, 9.597], [5.918, 7.465, 7.028], [4.088, 4.281, 7.65], [10.306, 6.548, 5.257], [0.279, 6.618, 15.255], [8.363, 1.619, 7.601], [0.286, 5.98, 8.395], [9.758, 3.498, 10.932], [2.669, 10.062, 6.101], [5.782, 9.838, 13.66], [9.507, 0.617, 8.223], [7.537, 9.067, 8.856], [5.611, 6.534, 8.32], [2.092, 7.518, 6.087], [8.942, 9.605, 8.328], [4.738, 3.371, 6.453], [8.004, 1.775, 11.7], [9.82, 1.148, 9.722], [7.131, 2.637, 7.99], [1.788, 3.089, 7.513], [4.588, 7.855, 10.152], [5.706, 2.26, 7.223], [6.842, 6.506, 6.091], [6.648, 8.581, 14.146], [3.953, 10.254, 10.21], [9.566, 1.892, 11.132], [5.515, 5.117, 12.216], [6.18, 5.917, 10.968], [3.984, 4.853, 11.726], [2.389, 9.945, 15.843], [5.96, 9.837, 12.04], [2.154, 8.472, 10.963], [2.45, 3.091, 14.124], [10.318, 4.99, 11.217], [1.808, 2.898, 5.875], [3.081, 8.616, 6.735], [9.454, 1.204, 16.323], [2.016, 9.275, 23.421], [1.22, 7.577, 17.534], [5.516, 9.273, 23.417], [5.016, 9.159, 16.125], [0.378, 6.679, 19.29], [1.846, 8.058, 19.974], [3.767, 2.876, 22.983], [2.135, 5.56, 19.676], [3.516, 1.856, 19.234], [3.705, 8.507, 18.148], [4.467, 5.83, 17.528], [3.769, 4.345, 21.592], [7.268, 4.344, 21.601], [6.039, 4.481, 18.096], [2.025, 6.832, 23.365], [7.25, 8.829, 17.824], [0.266, 4.348, 21.604], [7.265, 2.871, 22.987], [0.676, 8.895, 13.725], [5.627, 8.079, 19.54], [9.015, 6.831, 23.372], [3.93, 6.817, 19.303], [1.965, 9.283, 18.565], [2.213, 0.383, 19.756], [3.988, 0.862, 17.529], [9.045, 5.727, 19.889], [2.019, 4.024, 23.413], [7.27, 1.619, 21.401], [5.448, 9.588, 18.155], [3.774, 6.874, 21.407], [0.258, 1.622, 21.406], [9.305, 8.617, 16.036], [5.519, 5.463, 21.889], [0.264, 9.594, 21.607], [7.269, 6.872, 21.41], [3.438, 2.142, 15.062], [3.764, 9.594, 21.6], [9.014, 4.023, 23.421], [9.24, 6.58, 16.609], [0.797, 8.522, 15.641], [3.767, 8.125, 22.994], [8.898, 10.14, 17.479], [0.266, 8.127, 23.0], [9.016, 5.464, 21.897], [2.029, 2.735, 18.21], [5.517, 1.58, 23.353], [7.266, 8.124, 22.997], [3.765, 1.619, 21.401], [8.72, 0.58, 19.338], [7.268, 9.591, 21.602], [5.517, 6.83, 23.366], [5.227, 1.64, 16.012], [0.264, 2.876, 22.991], [7.727, 3.396, 18.622], [5.517, 10.707, 21.884], [0.268, 6.874, 21.415], [9.014, 9.275, 23.425], [2.014, 10.711, 21.89], [5.513, 4.022, 23.414], [7.495, 7.221, 19.306], [9.336, 7.944, 18.678], [8.012, 6.174, 15.163], [7.307, 6.093, 17.652], [2.014, 1.584, 23.358], [9.014, 10.711, 21.89], [7.014, 1.703, 19.266], [2.019, 5.464, 21.891], [5.205, 2.933, 19.114], [9.012, 1.581, 23.364], [0.446, 10.08, 17.503], [5.601, 5.591, 19.802], [5.958, 6.833, 15.481], [8.849, 7.703, 13.42], [2.642, 4.651, 14.3], [5.514, 5.864, 13.597], [1.929, 6.725, 13.029], [9.061, 2.254, 14.227], [9.803, 5.797, 12.455], [1.919, 10.488, 12.353], [10.39, 5.306, 17.711], [5.422, 0.393, 19.763], [6.127, 0.771, 14.401], [10.169, 3.313, 19.214], [4.109, 9.635, 13.813], [1.404, 1.427, 16.487], [6.664, 0.814, 17.415], [2.161, 5.39, 16.563], [5.797, 3.439, 16.34]]}, "run_times": ["melt and quench of 2 cells with the learned potential PET-MAD, 64 runs (161 atoms): 1,931 to 5,747 s each on 4 vCPUs (AMD EPYC, Intel Xeon).", "r²SCAN relaxation in VASP, 128 runs (161 atoms): 1,063 to 5,224 s each on 16 vCPUs (AMD EPYC, Intel Xeon).", "HSE06 single point in VASP, 4 runs (161 atoms): 1,303 to 2,457 s each on 16 vCPUs (AMD EPYC, Intel Xeon)."]}